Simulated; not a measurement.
{"formula": "TbCo2Si2", "space_group": "I4/mmm", "property": "surface energy and work function", "of": {"face": "(1 0 1)", "termination": "Si, with Co at 0.43 Å beneath it as cut"}, "method": {"name": "r²SCAN on a slab", "program": "our DFT code", "known_error": "In our r²SCAN tests, work functions were 0.2 eV too low on average and up to 0.7 (37 faces of 16 crystals), and five elements' mean surface energies within 21% of measurement; compounds' are untested."}, "notes": ["The slab has no spin, so any moment that Co would take up at the face is left out.", "The surface stress is rough: in our test on one face of a metal, it went from 0.8 to 1.9 N/m with the mesh and the thickness.", "The slab is bare and stoichiometric. A learned potential (PET-OMat) chose its cut and starting positions, from which r²SCAN relaxed it. A reconstruction may have been missed, and no other thickness was tried.", "The remaining notes are on the crystal's structure and ground state.", "Tb is calculated as trivalent, with its 4f electrons held in the core, so their moment and levels are left out. Its PAW file is pslibrary's, regenerated with an added f projector that was set by agreement with VASP."], "structure": {"cell": {"a": 3.855, "c": 9.74}, "sites": [["Tb", "2a", 0, 0, 0], ["Co", "4d", 0, 0.5, 0.25], ["Si", "4e", 0, 0, 0.3701]], "relaxed_in": "r²SCAN", "starting_structure": "a measured one from the Crystallography Open Database", "slab": {"atoms": 20, "thickness_A": 14.3, "surface_cell": {"a": 3.85, "b": 5.58, "gamma": 110.2}}}, "values": {"surface_energy_J_per_m2": 2.3, "work_function_eV": 4.91, "tensile_surface_stress_averaged_over_directions_N_per_m": 1.7, "outer_atoms_move_out_from_slab_middle_A": {"Si": 0.07}}, "ground_state": {"method": "r²SCAN", "program": "our DFT code", "energy_above_hull_meV_per_atom": 0, "magnetic_order_without_4f_moments": "none"}, "notes_on_the_results": {"notes": ["The cut breaks 19.8 Tb–Si (3.01 Å), 9.9 Co–Co (2.73 Å), 9.9 Co–Si (2.25 Å), 9.9 Tb–Co (3.11 Å) and 5.0 Si–Si (2.53 Å) bonds per nm², for the two new faces together.", "Another cut of this face gives 2.33 J/m²."]}, "run_times": {"this_property": ["The learned potential PET-OMat, first guess at the structure, which DFT may not use (5 atoms): 7 s on 4 vCPUs (Intel Xeon).", "The learned potential PET-OMat, screening and relaxations of candidate slabs, 3 runs (at most 112 atoms): from 32 s (1 face) to 2.2 min (13 faces) on 16 vCPUs (AMD EPYC), summing to 3.5 min.", "Our DFT code, r²SCAN relaxation in a fixed cell, 5 runs (cell with vacuum): from 20 s (15 atoms, 100 k-points, 5 steps) to 68 s (40 atoms, 40 k-points, 6 steps) on 16 vCPUs (AMD EPYC), summing to 3.4 min.", "Our DFT code, r²SCAN single point, 4 runs: from 34 s (5 atoms, 3,150 k-points) to 60 s (5 atoms, 2,835 k-points) on 4 vCPUs (AMD EPYC), summing to 3.0 min.", "Our DFT code, r²SCAN single point, 6 runs: from 25 s (10 atoms, 1,710 k-points) to 78 s (40 atoms, 90 k-points, cell with vacuum) on 16 vCPUs, summing to 4.7 min.", "Together these used 3.3 vCPU-hours.", "These runs were for 5 cuts of its faces together."]}}